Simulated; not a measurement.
{"formula": "La11Co4In9", "space_group": "P2/m", "property": "Bader charges", "method": {"name": "r²SCAN, with Bader's analysis of the density", "program": "our DFT code", "known_error": "In our tests on over 100 crystals, our DFT code's and VASP's mean charges of an element differed by 0.01 e in the median, and by about 0.3 e at most, in perchlorates, where our DFT code's match a calculation with all the electrons."}, "notes": ["Sites are numbered by element in the order of the structure's list, and are given only where an element's atoms differ by 0.05 e or more.", "A Bader charge is not an oxidation state: in a salt it's usually smaller, and in an alloy it also counts how the atoms share the space.", "Our own script averages the atoms' charges, and gives any maximum of the density on a bond between two like atoms of a non-metal or metalloid to those atoms.", "Electrons between the atoms, as in an electride, count as an atom's unless the density has a maximum there.", "The remaining notes are on the crystal's structure and ground state.", "r²SCAN puts the magnetic metals Cr, Fe and Co too low in energy beside many of their compounds, so one that has been made can seem unstable, most of all where that element is among its competing phases.", "r²SCAN can give a metal moments that are too large, or that the real one lacks, and can choose the wrong order."], "values": {"mean_charges_e": {"La": 1.18, "Co": -0.99, "In": -1.01}, "charges_of_unlike_sites_e": {"La1": 1.15, "La2": 1.17, "La3": 1.15, "La4": 1.24, "La5": 1.26, "La6": 1.11, "Co1": -0.94, "Co2": -1.04, "In1": -0.91, "In2": -1.03, "In3": -1.03, "In4": -0.98, "In5": -1.02}, "mean_basin_volumes_Å3": {"La": 25.1, "Co": 21.8, "In": 33.0}}, "structure": {"cell": {"a": 13.534, "b": 3.862, "c": 13.662, "beta": 112.36}, "sites": [["La", "1a", 0, 0, 0], ["La", "2m", 0.0781, 0, 0.4172], ["La", "2m", 0.16, 0, 0.8376], ["La", "2m", 0.3161, 0, 0.3092], ["La", "2m", 0.3787, 0, 0.6304], ["La", "2m", 0.4171, 0, 0.0722], ["Co", "2n", 0.2542, 0.5, 0.4505], ["Co", "2n", 0.4433, 0.5, 0.235], ["In", "1h", 0.5, 0.5, 0.5], ["In", "2n", 0.0836, 0.5, 0.2209], ["In", "2n", 0.1648, 0.5, 0.6327], ["In", "2n", 0.2214, 0.5, 0.0834], ["In", "2n", 0.3653, 0.5, 0.833]], "relaxed_in": "r²SCAN", "starting_structure": "a calculated one from the Alexandria database"}, "ground_state": {"method": "r²SCAN", "program": "our DFT code", "energy_above_hull_meV_per_atom": 55, "magnetic_order": "ferrimagnetic"}, "notes_on_the_results": {"notes": ["The remaining notes are on the crystal's structure and ground state.", "The crystal's relaxation began in space group Cmmm with 24 atoms in the primitive cell, and didn't keep that symmetry.", "Against the structure on which the magnetic orders were first compared, the lowest one's relaxation shifts atoms by up to 0.14 Å."]}, "run_times": {"this_property": ["Our DFT code, r²SCAN single point with Bader charges (24 atoms, 160 k-points, spin-polarised): 4.0 min on 16 vCPUs (AMD EPYC)."]}}